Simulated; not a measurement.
{"formula": "La2Au3Ga4Al", "space_group": "P-4m2", "property": "surface energy and work function", "of": {"face": "(1 1 2)", "termination": "AuGa, with La2AuGa2Al at 0.62 Å beneath it as cut"}, "method": {"name": "r²SCAN on a slab", "program": "dft", "known_error": "In our r²SCAN tests, work functions were 0.2 eV too low on average and up to 0.7 (37 faces of 16 crystals), and five elements' mean surface energies within 21% of measurement; compounds' are untested."}, "notes": ["The surface stress is rough: in our test on one face of a metal, it went from 0.8 to 1.9 N/m with the mesh and the thickness.", "The cut breaks 10.4 La–Ga (3.32 to 3.48 Å), 7.8 Au–Ga (2.60 to 2.64 Å), 7.8 La–Au (3.33 to 3.50 Å), 2.6 Au–Al (3.08 Å), 2.6 Ga–Al (2.64 Å), 2.6 Ga–Ga (3.08 Å) and 2.6 La–Al (3.50 Å) bonds per nm², for the two new faces together.", "The slab is bare and stoichiometric. A learned potential (PET-OMat) chose its cut and starting positions, from which r²SCAN relaxed it, with its middle held. A reconstruction may have been missed, and no other thickness was tried.", "The values leave out spin–orbit coupling."], "structure": {"cell": {"a": 4.349, "c": 10.907}, "sites": [["La", "2g", 0, 0.5, 0.2512], ["Au", "1a", 0, 0, 0], ["Au", "2g", 0, 0.5, 0.6309], ["Ga", "1c", 0.5, 0.5, 0.5], ["Ga", "1d", 0, 0, 0.5], ["Ga", "2g", 0, 0.5, 0.8631], ["Al", "1b", 0.5, 0.5, 0]], "relaxed_in": "r²SCAN", "starting_structure": "a calculated one from the Alexandria database", "slab": {"atoms": 40, "thickness_A": 10.7, "surface_cell": {"a": 6.15, "b": 12.52, "gamma": 90.0}}}, "values": {"surface_energy_J_per_m2": 1.07, "work_function_eV": 3.89, "tensile_surface_stress_averaged_over_directions_N_per_m": 1.3, "outer_atoms_move_out_from_slab_middle_A": {"Ga": -0.12, "Au": -0.31}}, "ground_state": {"method": "r²SCAN", "program": "dft", "energy_above_hull_meV_per_atom": 20, "magnetic_order": "none"}, "run_times": {"this_property": ["The learned potential PET-OMat, first guess at the structure, which DFT may not use (10 atoms): 10 s on 4 vCPUs (AMD EPYC).", "The learned potential PET-OMat, screening and relaxations of candidate slabs, 3 runs (at most 112 atoms): from 30 s (1 face) to 4.0 min (13 faces) on 16 vCPUs, summing to 5.3 min.", "r²SCAN relaxation in a fixed cell, 4 runs (cell with vacuum): from 22 s (10 atoms, 81 k-points, 4 steps) to 2.9 min (40 atoms, 18 k-points, 6 steps) on 16 vCPUs, summing to 4.8 min.", "r²SCAN single point, 7 runs: from 20 s (10 atoms, 1,014 k-points) to 2.5 min (10 atoms, 1,125 k-points) on 16 vCPUs (Intel Xeon), summing to 8.1 min.", "r²SCAN single point (10 atoms, 169 k-points, cell with vacuum): 36 s on 4 vCPUs (Intel Xeon).", "Together these used 4.9 vCPU-hours.", "These runs were for 4 cuts of its faces together."]}}